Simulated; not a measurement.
{"formula": "Zr2Pt4Al3", "space_group": "Cmce", "property": "plasma frequency and Fermi velocity", "method": {"name": "r²SCAN", "program": "The DFT code and BoltzTraP2 26.3.1", "known_error": "In our tests on 28 metals, its plasma frequencies missed the measured ones by 13% in the median and were mostly too high, most of all in the magnets Fe and FeSn, at 1.7 and 2.6 times the measured."}, "notes": ["BoltzTraP2 interpolated the bands from 840 irreducible k-points. The sums over the Fermi surface are at 300 K, without spin–orbit coupling. The plasma frequency is Drude's, unscreened. All electrons are taken to have one mean free path λ, which isn't calculated. Correlations that make electrons heavier are left out."], "values": {"plasma_frequency_eV": 2.51, "rms_fermi_velocity_1e5_m_per_s": 2.85, "resistivity_times_mean_free_path_1e-16_ohm_m2": 23.9, "lowest_plasma_frequency_eV": 2.46, "highest_plasma_frequency_eV": 2.62, "resistivity_times_mean_free_path_along_best_axis_1e-16_ohm_m2": 20.8, "resistivity_times_mean_free_path_along_worst_axis_1e-16_ohm_m2": 26.5}, "structure": {"cell": {"a": 5.412, "b": 14.763, "c": 7.481}, "sites": [["Zr", "8f", 0, 0.1024, 0.4071], ["Pt", "8e", 0.25, 0.4414, 0.25], ["Pt", "8f", 0, 0.1806, 0.0263], ["Al", "4a", 0, 0, 0], ["Al", "8e", 0.25, 0.2688, 0.25]], "relaxed_in": "r²SCAN", "starting_structure": "a calculated one from the Alexandria database"}, "ground_state": {"method": "r²SCAN", "program": "dft", "energy_above_hull_meV_per_atom": 57, "magnetic_order": "none"}, "notes_on_the_results": {"notes": ["The plasma frequency is 2.62 eV along c, 2.46 along a and 2.46 along b, with a root mean square of 2.51. On their own k-mesh, these sums have 0.50 states per eV and atom at the Fermi level.", "The resistivity times λ is 20.8 × 10⁻¹⁶ Ω m² along c, 25.2 along a and 26.5 along b, with a harmonic mean of 23.9."]}, "run_times": {"this_property": ["r²SCAN single point with band energies, 7 runs (18 atoms, 160 k-points): from 14 s (bands at 60 k-points) to 50 s (bands at 840 k-points) on 16 vCPUs (AMD EPYC), summing to 3.6 min.", "BoltzTraP2, band interpolation and Boltzmann transport, 4 runs (18 atoms): from 3 s (7 bands, 60 irreducible k-points) to 6 s (8 bands, 840 irreducible k-points) on 4 vCPUs (AMD EPYC), summing to 16 s.", "Together these used 59 vCPU-minutes."]}}